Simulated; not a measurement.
{"formula": "Tl5GaF8", "space_group": "F-43m", "property": "effective masses", "method": {"name": "r²SCAN without spin–orbit coupling or phonons, as the bare bands' conductivity masses, averaged over each edge's carriers at 300 K", "program": "The DFT code and BoltzTraP2 26.3.1", "known_error": "We have no test on bands as narrow as its holes', whose masses depend strongly on the functional, and whose real carriers often hop as small polarons, while in our tests the electrons' masses of 12 semiconductors were 8% off HSE06's."}, "notes": ["The distance to the next band is the least at one k-point, among the states within 0.1 eV of the edge.", "Spin–orbit coupling on its heavy atoms can change the masses markedly.", "The remaining notes are on the crystal's structure and ground state.", "Without spin–orbit coupling, the gap in r²SCAN of a halide of Tl or Pb is typically about 10% too narrow.", "With spin–orbit coupling a gap in r²SCAN is usually too narrow, so it needn't be nearer the real one than the gap without."], "values": {"electron_mass_mₑ": 1.7, "electron_density_of_states_mass_mₑ": 3.9, "effective_density_of_conduction_states_at_300_K_per_cm3": 1.9e+20, "conduction_bottom_at": "L", "distance_to_the_next_conduction_band_eV": 0.53, "hole_mass_mₑ": 5.8, "hole_density_of_states_mass_mₑ": 11, "effective_density_of_valence_states_at_300_K_per_cm3": 9.6e+20, "valence_top_at": "W", "distance_to_the_next_valence_band_eV": 0.0}, "structure": {"cell": {"a": 10.837}, "sites": [["Tl", "4a", 0, 0, 0], ["Tl", "16e", 0.6236, 0.6236, 0.6236], ["Ga", "4c", 0.25, 0.25, 0.25], ["F", "16e", 0.3446, 0.3446, 0.3446], ["F", "16e", 0.8568, 0.8568, 0.8568]], "relaxed_in": "r²SCAN", "starting_structure": "a calculated one from the Alexandria database"}, "ground_state": {"method": "r²SCAN", "program": "dft", "energy_above_hull_meV_per_atom": 94, "magnetic_order": "none"}, "run_times": {"this_property": ["r²SCAN single point with band energies (14 atoms, 3×3×3 k-mesh, bands at 16 k-points): 18 s on 4 vCPUs (Intel Xeon).", "r²SCAN single point with band energies, 4 runs (14 atoms, 3×3×3 k-mesh): from 7 s (bands at 84 k-points) to 42 s (bands at 320 k-points) on 16 vCPUs, summing to 82 s.", "BoltzTraP2, band interpolation and Boltzmann transport (14 atoms, 7 bands, 179 irreducible k-points): 4 s on 4 vCPUs (Intel Xeon).", "Together these used 23 vCPU-minutes."]}}